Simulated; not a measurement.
{"formula": "Ca3Sc2Si3O12", "space_group": "Ia-3d", "property": "vacancy", "of": {"defect": "Sc vacancy", "charge": 0}, "method": {"name": "r²SCAN supercell, relaxed in a fixed cell", "program": "dft", "known_error": "In 25 pure metals the vacancy's energy was 0.3 eV from the measured one on average and up to 1.1 eV off, and five vacancies other than O's in compounds with a gap were 0.2 to 1.1 eV too low; no alloy or metallic compound was checked, and of magnetic compounds only two oxides, whose O vacancies were 0.3 and 0.9 eV too high."}, "notes": ["It is in a supercell of 80 atoms that repeats every 10.6 Å.", "In the compound the chemical potential of Sc is at most its element's, and wherever it is lower, the vacancy costs less by as much.", "Only the neutral defect was calculated, though in a crystal with a gap a charged one may cost less.", "The remaining notes are on the crystal's structure and ground state.", "The gap in r²SCAN is typically 20 to 30% too narrow, by our tests."], "caution": "Some of these results are doubtful; see the notes after them.", "values": {"formation_energy_with_its_atom_put_in_its_element_eV": 15.49, "the_same_with_no_atom_moved_eV": 16.15, "element_as": "hcp Sc (space group P6_3/mmc, ferromagnetic in r²SCAN, unlike the real metal; the moments lower that metal by about 40 meV per Sc atom)", "change_of_net_moment_muB": 1.0}, "structure": {"cell": {"a": 12.242}, "sites": [["Ca", "24c", 0.125, 0, 0.25], ["Sc", "16a", 0, 0, 0], ["Si", "24d", 0.375, 0, 0.25], ["O", "96h", 0.0402, 0.0504, 0.6586]], "relaxed_in": "r²SCAN", "starting_structure": "a measured one from the Crystallography Open Database"}, "ground_state": {"method": "r²SCAN", "program": "dft", "energy_above_hull_meV_per_atom": 0, "magnetic_order": "none"}, "notes_on_the_results": {"notes": ["Relaxing moves the nearest atoms: 6 O by between 0.31 Å inwards and 0.16 Å outwards. That counts only the distance from the site, and the whole move is up to 0.97 Å. The distances that shorten by 0.4 Å or more, to under 3.6 Å, are 1 O–O from 2.94 to 1.49 Å, 1 Ca–O from 3.87 to 3.22 Å, 1 Ca–O from 3.87 to 3.36 Å, 1 O–Si from 3.35 to 2.67 Å, 1 O–Si from 3.73 to 2.74 Å, 1 O–O from 3.52 to 2.95 Å and 2 more, which may include new bonds.", "The crystal's gap in r²SCAN is 4.77 eV, and the vacancy leaves 1.0 electrons in it, about 0.4 eV above the valence band, and 1.0 empty states in it, about 0.4 eV above the valence band, and 2.0 empty states in it, about 3.9 eV above the valence band. Further filled levels lie up to about 0.3 eV above the valence band.", "Many real oxides, nitrides and halides trap a hole on one or two anions beside a cation's vacancy, and a functional without exact exchange tends to spread it. So such a vacancy's empty levels may lie much deeper in the gap, and nothing here shows that it is a shallow acceptor.", "A learned potential (PET-OMat) gave DFT its first guess. It also pushed the atoms around this vacancy to look for other minima, and the lowest that it reached in that way led DFT to the form that counts. Such a search can miss a still lower one. Three further starting structures for DFT had a new bond between two of the vacancy's anions, or one anion moved into the empty site. Those gave no clearly lower form. Also relaxed: the same site from its first guess, 0.07 eV higher (its largest move is Ca's 0.16 Å); the same site from a starting structure with bonded anions, 0.47 eV higher (its largest move is O's 1.88 Å, its shortest new contact is O–O at 1.37 Å and its highest filled level lies about 0.5 eV above the valence band)."]}, "run_times": {"this_property": ["The learned potential PET-OMat, relaxations of a supercell with a vacancy (79 atoms, 1 defect position): 1.7 min on 16 vCPUs (AMD EPYC).", "r²SCAN relaxation in a fixed cell, 11 runs (2×2×2 k-mesh): from 14 s (79 atoms, 6 steps) to 1.9 min (79 atoms, 17 steps) on 16 vCPUs, summing to 12 min.", "r²SCAN single point, 15 runs (79 atoms, spin-polarised): from 18 s (2×2×2 k-mesh) to 2.7 min (3×3×3 k-mesh) on 16 vCPUs (Intel Xeon), summing to 15 min.", "r²SCAN single point (80 atoms, 2×2×2 k-mesh): 14 s on 4 vCPUs (AMD EPYC).", "r²SCAN single point (80 atoms, 3×3×3 k-mesh): 56 s on 4 vCPUs (Intel Xeon Platinum 8175M).", "Together these used 7.7 vCPU-hours.", "Its runs, timed or not, include those on the perfect crystal, but not any shared ones behind its element's energy."]}}